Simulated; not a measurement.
{"material": "amorphous Ho₀.₉Ga₀.₁O₁.₅ on 3C-SiC", "family": "amorphous insulators on silicon, germanium and other cubic channels", "design": {"channel": "3C-SiC", "host": "Ho", "guest": "Ga", "share": 0.1, "nitrogen": 0}, "what": "one cell of amorphous Ho₀.₉Ga₀.₁O₁.₅", "formula": "Ga4Ho36O60", "method": "Quenched from the melt with the learned potential PET-MAD, which also gave the vibrations, and relaxed with its cell in r²SCAN (our DFT code). The gap with vibrations is from one snapshot, so its difference from the gap at rest is noisy. A gap is at Γ. It passes over one filled level for every 20 anions, and up to as many empty ones that are spread over fewer than ten atoms. The optical permittivity is from r²SCAN in VASP.", "check_against_measurements": {"summary": "This method failed its check, against internal photoemission from one group on 12 channels and photoemission from seven groups on silicon. Between channels, a change in the insulator's conduction edge over the channel's valence edge was 0.68 eV off (root mean square), where 0.5 was allowed and predicting no change gives 0.70. A change of insulator was 0.69 eV off for electrons, against 0.64, and 0.87 for holes, against 0.92. Without silica, both were about twice as far off as predicting no change. Against internal photoemission, the conduction edges of insulators other than silica lay 0.5 eV too low on silicon, on average, and 0.5 eV too high on germanium. Barriers for holes were 0.7 eV too high on average, and Al₂O₃'s and HfO₂'s on silicon 0.9 to 2.3 eV too high. Nine of the alloy channels weren't compared, SiGe among them. The channel's gap, which the barrier for electrons subtracts, is unchecked, as are the density, the permittivity and the bonds.", "properties": {}}, "known_limit": "Where our DFT code holds a lanthanide's 4f shell in the core, it uses pslibrary's PAW files with an added f projector. That projector was set by agreement with VASP, so a repeat in VASP isn't wholly independent.", "caveats": ["The learned potential treated Ho as Y. DFT has Ho with its 4f shell in the core, so the edges leave out any 4f levels.", "By our own rule, a cell is partly crystallised if its cations' strongest Bragg peak is over half a perfect crystal's. Glassy ones have 0.15 to 0.4 of it, and some lie between.", "The hybrid's gaps of these glasses can miss those of real films by about 2 eV either way. Silica's is 9.9 eV against a measured 8.9 (Afanas'ev and Stesmans, 2000)."], "quench_ps": 13.8, "partly_crystallised": false, "density_g_cm3": 8.364, "optical_permittivity_zz": 3.864, "gap_ev": {"r2scan": 3.814, "hse06": 4.799, "dielectric_dependent_pbe0": 5.612, "dielectric_dependent_pbe0_with_vibrations": 5.476}, "cations": {"Ga": {"anions_around": 4.25, "median_bond_angstrom": 1.865}, "Ho": {"anions_around": 6.389, "median_bond_angstrom": 2.271}}, "largest_force_left_ev_angstrom": 0.042, "structure_from_learned_potential": {"lattice_angstrom": [[11.319, 0.0, 0.0], [0.0, 11.319, 0.0], [0.0, 0.0, 11.319]], "sites_fractional": [["O", 0.282, 0.0921, 0.589], ["Ho", 0.2151, 0.8842, 0.9152], ["O", 0.3713, 0.7678, 0.9031], ["O", 0.3786, 0.7498, 0.58], ["Ho", 0.1998, 0.4196, 0.0502], ["Ho", 0.2881, 0.1922, 0.7737], ["O", 0.4897, 0.1453, 0.6989], ["Ho", 0.4017, 0.8006, 0.3758], ["O", 0.578, 0.612, 0.6226], ["O", 0.1007, 0.2223, 0.4186], ["Ho", 0.462, 0.1835, 0.501], ["O", 0.3177, 0.3077, 0.205], ["Ho", 0.1724, 0.9103, 0.2063], ["O", 0.3538, 0.6255, 0.2692], ["O", 0.4105, 0.2235, 0.9339], ["Ho", 0.4699, 0.4327, 0.2232], ["Ho", 0.9934, 0.8735, 0.719], ["Ho", 0.1533, 0.3773, 0.5268], ["O", 0.1213, 0.5523, 0.9232], ["Ho", 0.6889, 0.1926, 0.1848], ["O", 0.7802, 0.447, 0.213], ["O", 0.1909, 0.852, 0.7224], ["Ho", 0.726, 0.6268, 0.213], ["Ga", 0.1947, 0.2262, 0.2867], ["O", 0.5833, 0.7001, 0.1027], ["O", 0.0339, 0.7644, 0.2283], ["O", 0.2442, 0.5605, 0.4837], ["O", 0.5427, 0.0843, 0.0985], ["O", 0.0263, 0.7451, 0.5846], ["Ho", 0.164, 0.6286, 0.3142], ["Ho", 0.8316, 0.9693, 0.9498], ["O", 0.0017, 0.0014, 0.3316], ["Ho", 0.9617, 0.3882, 0.2355], ["O", 0.9782, 0.0759, 0.8331], ["O", 0.8048, 0.8177, 0.7898], ["O", 0.5874, 0.5398, 0.3595], ["O", 0.398, 0.8763, 0.1878], ["O", 0.1108, 0.2657, 0.6893], ["O", 0.9519, 0.3558, 0.0071], ["Ho", 0.1531, 0.0235, 0.4624], ["Ho", 0.8804, 0.8614, 0.2857], ["Ho", 0.4282, 0.5013, 0.5411], ["Ga", 0.9886, 0.1579, 0.6912], ["O", 0.2161, 0.8432, 0.3859], ["O", 0.5994, 0.3626, 0.0825], ["O", 0.6025, 0.8089, 0.3441], ["Ho", 0.5295, 0.0451, 0.8807], ["O", 0.6004, 0.5747, 0.8666], ["Ho", 0.7054, 0.7214, 0.9446], ["Ho", 0.3565, 0.1312, 0.1084], ["O", 0.202, 0.7686, 0.0755], ["O", 0.7984, 0.8342, 0.1161], ["O", 0.6632, 0.3331, 0.8339], ["O", 0.7219, 0.0125, 0.2989], ["O", 0.1671, 0.2843, 0.9132], ["O", 0.3826, 0.4948, 0.048], ["O", 0.8364, 0.1242, 0.0618], ["Ho", 0.467, 0.6839, 0.7638], ["Ho", 0.0303, 0.1742, 0.0074], ["O", 0.4705, 0.9767, 0.4689], ["O", 0.8301, 0.2563, 0.3259], ["O", 0.7253, 0.8784, 0.5465], ["Ga", 0.6324, 0.969, 0.4366], ["O", 0.2643, 0.0799, 0.2905], ["O", 0.0916, 0.5278, 0.1658], ["Ho", 0.5973, 0.9003, 0.1586], ["O", 0.5907, 0.3565, 0.578], ["Ho", 0.7813, 0.4249, 0.9856], ["Ho", 0.947, 0.591, 0.5153], ["O", 0.8544, 0.4929, 0.8149], ["Ho", 0.3838, 0.6961, 0.081], ["O", 0.6713, 0.1198, 0.5053], ["O", 0.8324, 0.6899, 0.3688], ["O", 0.54, 0.877, 0.7411], ["Ho", 0.6815, 0.2047, 0.6842], ["O", 0.0943, 0.264, 0.1667], ["O", 0.3383, 0.0165, 0.8378], ["Ho", 0.8705, 0.1179, 0.4432], ["O", 0.8272, 0.6089, 0.0408], ["Ho", 0.6732, 0.69, 0.4816], ["O", 0.9987, 0.0279, 0.5879], ["O", 0.036, 0.4786, 0.3917], ["O", 0.3417, 0.3323, 0.5103], ["O", 0.7163, 0.047, 0.7898], ["O", 0.1869, 0.0376, 0.0509], ["Ho", 0.2028, 0.6639, 0.6441], ["Ho", 0.3733, 0.9348, 0.6536], ["Ho", 0.6992, 0.3812, 0.4128], ["Ho", 0.0341, 0.4243, 0.8159], ["O", 0.8648, 0.2325, 0.6139], ["Ga", 0.6952, 0.9045, 0.7057], ["O", 0.011, 0.8439, 0.9207], ["O", 0.5578, 0.2787, 0.3215], ["O", 0.6398, 0.9076, 0.9664], ["O", 0.3537, 0.5333, 0.7164], ["Ho", 0.6971, 0.4853, 0.7094], ["Ho", 0.0245, 0.679, 0.0408], ["O", 0.7777, 0.5193, 0.5359], ["Ho", 0.4984, 0.3941, 0.9247], ["O", 0.0701, 0.5099, 0.6465]]}, "structure_after_r2scan": {"lattice_angstrom": [[11.313, 0.069, 0.187], [0.069, 10.903, 0.007], [0.187, 0.007, 11.554]], "sites_fractional": [["O", 0.2615, 0.0779, 0.5696], ["Ho", 0.2168, 0.8799, 0.9127], ["O", 0.4021, 0.8073, 0.9126], ["O", 0.3787, 0.7591, 0.548], ["Ho", 0.2044, 0.4188, 0.0403], ["Ho", 0.2737, 0.1992, 0.7416], ["O", 0.4743, 0.1285, 0.6914], ["Ho", 0.4037, 0.8095, 0.3618], ["O", 0.5679, 0.6142, 0.6241], ["O", 0.0872, 0.2572, 0.3917], ["Ho", 0.4409, 0.1797, 0.5067], ["O", 0.3205, 0.2955, 0.2043], ["Ho", 0.1675, 0.9088, 0.198], ["O", 0.3671, 0.632, 0.2592], ["O", 0.4565, 0.1739, 0.9696], ["Ho", 0.4545, 0.4431, 0.2426], ["Ho", 0.9971, 0.8759, 0.7262], ["Ho", 0.1468, 0.3835, 0.523], ["O", 0.1246, 0.5562, 0.9271], ["Ho", 0.7256, 0.2084, 0.1904], ["O", 0.8174, 0.4083, 0.1694], ["O", 0.1937, 0.8352, 0.7218], ["Ho", 0.7334, 0.5882, 0.2066], ["Ga", 0.1866, 0.2152, 0.2698], ["O", 0.5996, 0.6922, 0.111], ["O", 0.0335, 0.7631, 0.2196], ["O", 0.2625, 0.5357, 0.4599], ["O", 0.5668, 0.0979, 0.184], ["O", 0.034, 0.7829, 0.5537], ["Ho", 0.17, 0.6267, 0.3014], ["Ho", 0.8257, 0.9776, 0.9474], ["O", 0.9979, 0.9993, 0.3393], ["Ho", 0.9779, 0.38, 0.2628], ["O", 0.9744, 0.0687, 0.8258], ["O", 0.8091, 0.813, 0.7845], ["O", 0.609, 0.5369, 0.3539], ["O", 0.4104, 0.8926, 0.176], ["O", 0.0899, 0.2757, 0.6862], ["O", 0.9711, 0.335, 0.9405], ["Ho", 0.1311, 0.9779, 0.4671], ["Ho", 0.8781, 0.8574, 0.2818], ["Ho", 0.4253, 0.4847, 0.5556], ["Ga", 0.9677, 0.1663, 0.6931], ["O", 0.2117, 0.8189, 0.3689], ["O", 0.598, 0.3682, 0.1204], ["O", 0.6025, 0.8202, 0.3438], ["Ho", 0.5025, 0.0033, 0.8701], ["O", 0.591, 0.5866, 0.8673], ["Ho", 0.7092, 0.7164, 0.9478], ["Ho", 0.3867, 0.1048, 0.1385], ["O", 0.2137, 0.7604, 0.0738], ["O", 0.8094, 0.8543, 0.1102], ["O", 0.6699, 0.3347, 0.8484], ["O", 0.7474, 0.0171, 0.3178], ["O", 0.2014, 0.2817, 0.9025], ["O", 0.3848, 0.4935, 0.0468], ["O", 0.8427, 0.1375, 0.0548], ["Ho", 0.4584, 0.6839, 0.7675], ["Ho", 0.0545, 0.1672, 0.9861], ["O", 0.4667, 0.9827, 0.4617], ["O", 0.822, 0.2706, 0.3512], ["O", 0.726, 0.8841, 0.5407], ["Ga", 0.63, 0.9778, 0.4343], ["O", 0.2498, 0.0643, 0.2972], ["O", 0.0929, 0.5185, 0.1656], ["Ho", 0.6173, 0.9048, 0.1659], ["O", 0.5836, 0.3662, 0.6164], ["Ho", 0.8082, 0.41, 0.973], ["Ho", 0.9376, 0.6163, 0.5123], ["O", 0.8577, 0.5124, 0.8117], ["Ho", 0.4017, 0.7012, 0.0768], ["O", 0.652, 0.1433, 0.5014], ["O", 0.8236, 0.6801, 0.3554], ["O", 0.5394, 0.8664, 0.7221], ["Ho", 0.6583, 0.2011, 0.6976], ["O", 0.0901, 0.2613, 0.1492], ["O", 0.3131, 0.0196, 0.8148], ["Ho", 0.8593, 0.1121, 0.453], ["O", 0.8353, 0.6059, 0.0369], ["Ho", 0.6617, 0.6864, 0.4735], ["O", 0.9863, 0.0322, 0.5917], ["O", 0.0353, 0.5078, 0.3951], ["O", 0.3213, 0.3209, 0.5908], ["O", 0.7025, 0.0381, 0.7921], ["O", 0.1946, 0.0293, 0.0482], ["Ho", 0.2077, 0.677, 0.603], ["Ho", 0.3706, 0.9359, 0.6412], ["Ho", 0.6799, 0.3696, 0.4505], ["Ho", 0.0427, 0.4477, 0.8015], ["O", 0.8382, 0.2319, 0.6214], ["Ga", 0.6985, 0.8973, 0.6997], ["O", 0.0141, 0.8438, 0.9211], ["O", 0.4919, 0.3365, 0.3983], ["O", 0.6366, 0.909, 0.9748], ["O", 0.3283, 0.5627, 0.7052], ["Ho", 0.695, 0.4947, 0.7201], ["Ho", 0.0246, 0.6792, 0.0424], ["O", 0.7735, 0.5234, 0.5419], ["Ho", 0.5116, 0.3617, 0.962], ["O", 0.0665, 0.5338, 0.6291]]}, "run_times": ["r²SCAN and HSE06 on the channel's crystal in our DFT code (8 atoms): 9 s on 16 vCPUs (AMD EPYC).", "melt, quench and vibrations of the glass with PET-MAD, 6 runs (100 atoms): 1,534 to 1,810 s each on 4 vCPUs (AMD EPYC).", "r²SCAN relaxation of the glass in our DFT code, 6 runs (100 atoms): 187 to 495 s each on 16 vCPUs (AMD EPYC, Intel Xeon).", "levels of the glass in our DFT code, once with HSE06 and twice with dielectric-dependent PBE0, 6 runs (100 atoms): 275 to 605 s each on 16 vCPUs (AMD EPYC, Intel Xeon).", "melt and quench of the insulator on the channel with PET-MAD, 10 runs (225 atoms): 624 to 1,471 s each on 16 vCPUs (AMD EPYC, Intel Xeon).", "r²SCAN relaxation of the stack in our DFT code, 10 runs (225 atoms): 90 to 294 s each on 16 vCPUs (AMD EPYC, Intel Xeon)."]}